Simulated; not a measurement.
{"formula": "Y2RhAl3", "space_group": "R-3m", "property": "optical response and colour of a metal", "method": {"name": "r²SCAN", "program": "dft", "known_error": "In our tests on 21 metals, its reflectance near 633 nm missed the measured one by 4 percentage points in the median, but by 19 to 28 in copper, TiN and AuAl₂, and in an earlier test by 38 in VN."}, "notes": ["The spectrum is that of independent particles, without local fields or spin–orbit coupling. The free electrons' damping isn't calculated, but taken as 0.1 eV. The transitions between bands are smeared by 0.1 eV, and their lifetimes, which would smooth peaks and dips, are left out.", "A reflectance is a flat surface's at normal incidence, and the colour is that of its mirror reflection in daylight. They and ε are means over polarisations. The film is free-standing and has that mean ε, and the sunlight is AM1.5G. The sphere is far smaller than the wavelength, and a value for a range is a mean over photon energy.", "The lowest plasmon is taken as the first energy at which ε₁ rises through zero with an ε₂ under 2, or under 5 if that zero is sharp. The strongest peak of energy loss can lie far higher. Over 8 eV ε₁ often grazes zero, so the plasmon can be many eV wide, and another zero could have counted. Its energy hasn't been tested against measurement."], "values": {"unscreened_plasma_energy_of_free_electrons_eV": 3.91, "polarisation_of_plasmon_and_onset": "none, as they are those of the mean ε", "lowest_plasmon_eV": 14.75, "interband_onset_eV": null, "reflectance_percent": {"450 nm": 48, "550 nm": 52, "633 nm": 62, "650 nm": 63}, "permittivity_at_633_nm": {"ε1": -8.1, "ε2": 16}, "interband_ε2": {"0.5 eV": 61, "0.75 eV": 57, "1 eV": 46, "1.25 eV": 30, "1.5 eV": 25, "2 eV": 14, "3 eV": 11, "5 eV": 9.7}, "plasmonic_quality_−ε1/ε2_at_633_nm": 0.52, "colour_CIELAB": {"L*": 78, "a*": 6, "b*": 6, "C*": 9}, "sunlight_absorbed_by_an_opaque_piece_percent": 39, "daylight_through_a_10_nm_film_percent": 33, "width_of_hyperbolic_range_eV": 0.0, "absorption_of_a_small_sphere_in_water_um2_per_um3": {"400 to 700 nm": 20, "700 to 1350 nm": 4.8}, "mean_interband_ε2_from_800_to_2500_nm": 44}, "structure": {"cell": {"a": 5.493, "c": 13.168}, "sites": [["Y", "6c", 0, 0, 0.3747], ["Rh", "3a", 0, 0, 0], ["Al", "9d", 0.5, 0, 0.5]], "relaxed_in": "r²SCAN", "starting_structure": "a calculated one from the Alexandria database"}, "ground_state": {"method": "r²SCAN", "program": "dft", "energy_above_hull_meV_per_atom": 24, "magnetic_order": "none"}, "notes_on_the_results": {"notes": ["The mean ε₁ first rises through zero at 3.77 eV, but with an ε₂ of 8.6 that is too damped to count as a plasmon. The lowest zero that is sharp, or has little loss, is the plasmon at 14.75 eV.", "Up to 8 eV, the mean ε₂ of the transitions between bands has a local peak of 11 at 4.8 eV. It is already over 1 at 0.3 eV, the lowest energy that is looked at, so no onset is given. A clear window, in which it stays under 1 just above the plasmon, is looked for only where the plasmon lies under 5 eV.", "Between 0.5 and 5 eV, a small sphere of it in water absorbs with its most prominent peak at 4.20 eV, where its cross-section for each volume is 47 μm² per μm³ and ε is −0.19 + 6.5i for the polarisation that absorbs most. The sphere's plasmon needs ε₁ near −3.5 and a small ε₂.", "From 3.38 eV to 4.22 eV, ε₁ is negative for one polarisation and positive for another, and that is the widest of several such stretches. But to count as hyperbolic it has to be larger in size than ε₂ in both, and no such range is 0.05 eV wide. Within that stretch it comes nearest at 3.88 eV, where ε is 1.2 + 9.2i across c and −1.4 + 7.7i along c.", "The remaining notes are on the crystal's structure and ground state.", "The crystal lies 24 meV per atom above another structure of this formula, one from Alexandria in space group P6_3/mmc."]}, "run_times": {"this_property": ["r²SCAN single point with independent-particle optics (6 atoms, 8×8×8 k-mesh, 74 bands, k·p interpolation between the k-points): 73 s on 4 vCPUs (Intel Xeon)."]}}